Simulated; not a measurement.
{"formula": "MgPd4Au", "space_group": "Cmmm", "property": "electric field gradients and quadrupole couplings", "method": {"name": "r²SCAN", "program": "our DFT code", "known_error": "These runs use's own PAW data, which differ from the ground state's."}, "notes": ["The gradients are for atoms at rest. Vzz is the tensor's principal value of largest size. A coupling is the size of eQVzz/h, for the isotope's tabulated quadrupole moment Q (Stone, IAEA, INDC(NDS)-0833, 2021). A site's number counts its element's sites in the structure's order.", "Spin–orbit coupling is left out, which can move the gradients at and beside Au. In our tests it moved some heavy elements' by next to nothing, and Bi's in Bi₂Se₃ by over half."], "caution": "Some of these results are doubtful; see the notes after them.", "values": {"sites": {"Mg": {"Vzz_1e21_V_per_m2": -0.25, "asymmetry": 0.52, "isotope": "25Mg", "quadrupole_coupling_size_MHz": 1.21, "highest_NQR_line_MHz": 0.346}, "Pd1": {"Vzz_1e21_V_per_m2": -1.77, "asymmetry": 0.51, "isotope": "105Pd", "quadrupole_coupling_size_MHz": 28.3, "highest_NQR_line_MHz": 8.11}, "Pd2": {"Vzz_1e21_V_per_m2": -1.56, "asymmetry": 0.14, "isotope": "105Pd", "quadrupole_coupling_size_MHz": 24.9, "highest_NQR_line_MHz": 7.44}, "Au": {"Vzz_1e21_V_per_m2": -13.0, "asymmetry": 0.2, "Vzz_axis": "along b", "isotope": "197Au", "quadrupole_coupling_size_MHz": 172, "highest_NQR_line_MHz": 86.8}}}, "structure": {"cell": {"a": 3.968, "b": 11.774, "c": 3.974}, "sites": [["Mg", "2a", 0, 0, 0], ["Pd", "4i", 0, 0.3331, 0], ["Pd", "4j", 0, 0.1677, 0.5], ["Au", "2c", 0.5, 0, 0.5]], "relaxed_in": "r²SCAN", "starting_structure": "a calculated one from the Alexandria database"}, "ground_state": {"method": "r²SCAN", "program": "our DFT code", "energy_above_hull_meV_per_atom": 1, "magnetic_order": "none"}, "notes_on_the_results": {"notes": ["By Löwdin's projections in our DFT code, Au's d orbitals hold 9.76 electrons, and dxy + dx²−y² − (dxz + dyz)/2 − dz² is +0.02, with z along the axis of Vzz. These counts move charge from anions to cations, so they compare only between sites with like neighbours, and to about 0.03 electron. A positive imbalance makes Vzz more positive, but uneven p orbitals, which aren't counted, often outweigh it.", "The gradient at Pd1 and Pd2 is what is left of large parts that cancel. In our repeats of gradients over 0.3 × 10²¹ V/m² that passed our other checks, our DFT code's and VASP's sizes differed by over a quarter at 3 of 36 sites of Pd.", "The gradient at Au is less sure than the known error says. Those of linear gold(I) were 11 to 38% too small, and those of square-planar gold(III) up to 1.9 mm/s off, most of all where the measured one is near zero.", "At Mg, Pd1 and Pd2, a coarser mesh of k-points may change the gradient by up to a quarter, or by 0.04 × 10²¹ V/m² where it is small."]}, "run_times": {"this_property": ["Our DFT code, r²SCAN single point with electric field gradients (6 atoms, 4,200 k-points): 2.0 min on 4 vCPUs (Intel Xeon).", "Our DFT code, r²SCAN single point with electric field gradients on a coarser k-mesh as a check (6 atoms, 2,112 k-points): 66 s on 4 vCPUs (Intel Xeon).", "Our DFT code, r²SCAN single point (6 atoms, 972 k-points): 26 s on 4 vCPUs (AMD EPYC).", "Together these used 14 vCPU-minutes."]}}